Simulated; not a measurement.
{"formula": "CrSnMoO6", "space_group": "P4_2nm", "property": "Bader charges", "method": {"name": "r²SCAN+U (U = 1 eV on Cr and 2.7 eV on Mo), with Bader's analysis of the density", "program": "our DFT code", "known_error": "In our tests on over 100 crystals, our DFT code's and VASP's mean charges of an element differed by 0.01 e in the median, and by about 0.3 e at most, in perchlorates, where our DFT code's match a calculation with all the electrons."}, "notes": ["A Bader charge is not an oxidation state: in a salt it's usually smaller, and in an alloy it also counts how the atoms share the space.", "Our own script averages the atoms' charges, and gives any maximum of the density on a bond between two like atoms of a non-metal or metalloid to those atoms.", "The values leave out spin–orbit coupling.", "The remaining notes are on the crystal's structure and ground state.", "The gap in r²SCAN+U may be too narrow, but a U on Mo or W can also open a gap in a crystal that is really a metal.", "r²SCAN+U can choose the wrong magnetic order, or give one to a crystal that really has none."], "caution": "The crystal's structure or ground state is in some doubt; see the notes after the results.", "structure": {"cell": {"a": 4.62, "c": 9.352}, "sites": [["Cr", "2a", 0, 0, 0], ["Sn", "2a", 0, 0, 0.3334], ["Mo", "2a", 0, 0, 0.6665], ["O", "4c", 0.1878, 0.1878, 0.8334], ["O", "4c", 0.1976, 0.1976, 0.5047], ["O", "4c", 0.2024, 0.2024, 0.1626]], "relaxed_in": "r²SCAN+U (U = 1 eV on Cr and 2.7 eV on Mo)", "starting_structure": "a calculated one from the Alexandria database"}, "values": {"mean_charges_e": {"Cr": 1.94, "Sn": 2.61, "Mo": 2.7, "O": -1.21}, "mean_basin_volumes_Å3": {"Cr": 7.8, "Sn": 9.8, "Mo": 9.4, "O": 12.1}}, "ground_state": {"method": "r²SCAN+U", "program": "our DFT code", "energy_above_hull_meV_per_atom": 15, "magnetic_order": "ferromagnetic"}, "notes_on_the_results": {"notes": ["The remaining notes are on the crystal's structure and ground state.", "The gap depends on the magnetic order: on the k-points of the final runs in r²SCAN+U, an order with opposed spins at +1.6 meV per Cr or Mo atom has a gap about 0.4 eV wider than the given order's."]}, "run_times": {"this_property": ["Our DFT code, r²SCAN+U single point with Bader charges (18 atoms, 200 k-points, spin-polarised): 1.8 min on 4 vCPUs (AMD EPYC)."]}}